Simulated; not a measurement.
{"subject": "Diffusion of one Mo adatom at a close-packed step, with Co in every second site of its edge, of Mo(110)", "series": ["Mo adatoms at a close-packed step of Mo(110), with a solute in its edge, in which the solute changes"], "substrate": "The cell has Co₂Mo₇₈ and one adatom, in 10.84 × 11.71 Å at 90°, and is 24.6 Å high. It was cut from the bcc crystal (a = 3.130 Å in PBEsol), with close-packed rows along x, and its lowest 40 atoms are held. The slab is the vicinal (5 4 1) face, whose straight steps have no kinks and lie only four or five rows apart. The added element's arrangement is a chosen model, and wasn't compared with others, such as mixed, clustered or misfitted ones. In PBEsol the slab's moments of over 0.3 μB are all parallel. The clean slab was relaxed in each semilocal method, also from one random shake, which found nothing lower by over 0.02 eV. No other reconstruction was tried, whatever the real face does.", "method": {"PBEsol": "Plane-wave PAW in the DFT code, with a cutoff of 420 eV (the middle of a smooth one), 3 × 3 k-points centred on Γ, Gaussian smearing of 0.15 eV extrapolated to zero, and a dipole correction. Spin is collinear, with a free moment. Each site and saddle is converged to 0.03 eV/Å on DFT's own forces, and each saddle's DFT curvature along its path is negative or nearly zero, unless a doubt says otherwise. Forces had an SCF tolerance of 1e-6 eV an atom, which is looser than the default. Each energy had the default, and the program's search for lower electronic states. In a magnetic slab that search keeps the order of the slab's moments.", "r²SCAN+rVV10": "Converged in the same way at its own lattice constant (+0.4%), with a cutoff of 510 eV. Its points began at PBEsol's, and it had no search of its own for other sites or paths.", "RPBE": "Converged in the same way at its own lattice constant (+1.4%), with a cutoff of 420 eV. Its points began at PBEsol's, and it had no search of its own for other sites or paths.", "search": "The learned potential PET-OMat-S v1.0.0 and then PET-OMAD-S v1.0.0, corrected to this case's 81 PBEsol points, proposed the structures. From 36 unlike places it found 11 sites and traced 20 paths between sites, and 6 exchanges with one surface atom, of which DFT followed the lowest if it came within about 0.6 eV of the hops. Every energy here is DFT's, but which sites a saddle joins, and the stability of each point in other directions, rest on that corrected potential.", "left_out": "The energies have no zero-point or thermal part, and no spin–orbit coupling. The cell is neutral, and the surface has no defects but those named."}, "known_errors": ["Against 5 measured barriers along steps, r²SCAN+rVV10's median error is 35% (0.27 eV), and against 10 measured Ehrlich–Schwoebel barriers it is 0.15 eV (120% of their mean size), with 0.68 eV the worst. PBEsol's are 39% and 136%, and RPBE's 30% and 98%. Always guessing the median measured value would err by 18% and 0.05 eV (44%), so both miss our marks. It was noticed afterwards that one measured descent probably counts from a trap at the step's brink. Counted so, r²SCAN+rVV10's median error falls to 0.10 eV (85%), which still misses. Real steps have kinks, at which descent can be easier. On flat faces, mostly of metals, r²SCAN+rVV10's barriers have a median error of 26% against 87 measurements, which misses our mark of 20%.", "Against 26 measured adsorption energies of metal atoms, nearly all on metals, r²SCAN+rVV10's median error is 26% (0.53 eV; always guessing the measured median gives 15%), and it binds too strongly in 21. That misses our mark of 10%.", "A harder search from other starts, begun on another potential, was made for 7 random cases of this sort (1 slower one had not ended, and may do worse). It changed none of 27 barriers by over 0.03 eV, and 1 more had a value in only one of the searches. Rearranged structures are only met by chance, and it met one over 0.1 eV below the usual search's lowest in none of those cases.", "In 4 random cases at steps, one more layer with a finer k-mesh and more vacuum changed barriers by a mean of 0.02 eV (4% of their mean size) and at most 0.05 eV, and adsorption energies by a mean of 0.01 eV (1% or less of their mean size) and at most 0.01 eV. It changed one case's Ehrlich–Schwoebel barriers by more, from +0.09 to -0.06 eV by a hop, and from -0.07 to -0.16 by exchange. Wider terraces weren't tried. "], "meanings": "An adsorption energy is from the clean slab and the free atom, and is negative where the atom binds. The terrace's hop runs along the step, between the first and second rows behind the edge's own. A barrier for descending counts from the lowest site at the brink, or from the terrace's if the brink has none. An Ehrlich–Schwoebel barrier is the descent's saddle less that of the terrace's hop. In an exchange the adatom takes the place of an atom of the edge, and pushes it out to the step's foot. Exchange on the terrace and along the foot isn't covered, though on some (100) faces it is the terrace's easier move.", "energies_eV": {"barrier for hopping along the step's foot": {"PBEsol": 0.677, "r²SCAN+rVV10": 0.726, "RPBE": 0.656}, "barrier for descending by exchange": {"PBEsol": 0.325, "r²SCAN+rVV10": 0.346, "RPBE": 0.317}, "Ehrlich–Schwoebel barrier, by exchange": {"PBEsol": 0.03, "r²SCAN+rVV10": 0.282, "RPBE": 0.183}, "energy at the step's foot, from the terrace": {"PBEsol": -0.578, "r²SCAN+rVV10": -0.613, "RPBE": -0.431}, "adsorption energy at the step's foot": {"PBEsol": -6.49, "r²SCAN+rVV10": -5.392, "RPBE": -5.105}}, "agreement_between_methods": ["The barrier for hopping along the step's foot spans 0.070 eV among these 3 methods, or 10% of their mean size.", "The adsorption energy at the step's foot spans 1.385 eV among these 3 methods, or 24% of their mean size.", "Of descent by a hop and descent by exchange, descent by exchange is lower in PBEsol, r²SCAN+rVV10 and RPBE.", "They agree on the sign of each energy that more than one of them gives."], "rates_per_second": {"about": "At 25, 100, 250 and 400 °C, for crossing one copy of that saddle from the site that its barrier counts from, by transition-state theory with no tunnelling or recrossing. Every method takes PBEsol's prefactors, which treat the adatom alone, on a held slab, as a quantum harmonic oscillator. The prefactors haven't been checked against measurements, and an error of 0.1 eV in a barrier changes a rate 49-fold at 25 °C and 5.6-fold at 400 °C.", "hopping on the terrace": {"prefactor": "2.2e12, 2.1e12, 2.1e12, 2.1e12 (from vibrations of 1.9, 4.2 and 7.2 THz at the site, and 3.8 and 7.2 THz across the saddle)", "PBEsol": "3.2e0, 7.5e2, 3.9e5, 1.2e7", "r²SCAN+rVV10": "6.1e0, 1.3e3, 5.6e5, 1.6e7", "RPBE": "2.0e1, 3.3e3, 1.1e6, 2.8e7", "fastest_over_slowest": "6.2, 4.3, 2.8, 2.2"}, "hopping along the step's foot": {"prefactor": "3.3e12, 3.3e12, 3.3e12, 3.3e12 (from vibrations of 2.5, 3.1 and 6.6 THz at the site, and 2.4 and 6.4 THz across the saddle)", "PBEsol": "1.2e1, 2.4e3, 9.9e5, 2.8e7", "r²SCAN+rVV10": "1.8e0, 5.2e2, 3.3e5, 1.2e7", "RPBE": "2.7e1, 4.5e3, 1.6e6, 4.0e7", "fastest_over_slowest": "15, 8.8, 4.7, 3.3"}, "descending by a hop": {"prefactor": "2.2e12, 2.1e12, 2.1e12, 2.1e12 (assumed to be that for hopping on the terrace, so these rates may be tenfold off or more)", "PBEsol": "5.5e-1, 1.9e2, 1.4e5, 5.7e6", "r²SCAN+rVV10": "1.5e-7, 1.1e-3, 2.6e1, 7.0e3", "RPBE": "7.4e-4, 9.4e-1, 3.3e3, 3.0e5", "fastest_over_slowest": "3.6e6, 1.7e5, 5.5e3, 8.0e2"}, "descending by exchange": {"prefactor": "2.2e12, 2.1e12, 2.1e12, 2.1e12 (assumed to be that for hopping on the terrace, so these rates may be tenfold off or more)", "PBEsol": "6.9e6, 8.8e7, 1.6e9, 7.9e9", "r²SCAN+rVV10": "3.1e6, 4.6e7, 9.9e8, 5.5e9", "RPBE": "9.4e6, 1.1e8, 1.9e9, 9.1e9", "fastest_over_slowest": "3.1, 2.5, 1.9, 1.6"}}, "sites_and_saddles_in_PBEsol": {"terrace site": {"nearest_neighbours_A": "1 Mo at 2.34, 1 Mo at 2.35, 1 Mo at 2.79", "distance_beyond_the_edge's_row_A": -3.73, "height_over_the_edge's_row_A": 1.88, "most_displaced_atom_of_the_slab": "Mo, by 0.10 Å", "adatom's_Bader_charge_e": -0.11, "adatom's_Hirshfeld_moment_muB_along_the_top_layer's": -0.01, "change_in_the_work_function_eV": -0.28, "atoms_around_the_adatom_A": "Mo 0.00 0.00 0.00; Mo -0.87 -1.59 -1.48; Mo 0.92 0.90 -1.97; Mo -1.81 0.94 -1.90; Mo 1.86 -1.63 -1.45; Mo 0.01 -0.76 -3.84"}, "saddle on the terrace": {"energy_over_the_terrace_site_eV": 0.7, "nearest_neighbours_A": "1 Mo at 2.32, 1 Mo at 2.34", "distance_beyond_the_edge's_row_A": -3.67, "height_over_the_edge's_row_A": 1.89, "most_displaced_atom_of_the_slab": "Mo, by 0.17 Å", "adatom's_Bader_charge_e": -0.07, "adatom's_Hirshfeld_moment_muB_along_the_top_layer's": 0.02, "change_in_the_work_function_eV": -0.26, "adatom's_rough_share_of_the_motion_along_the_path": 0.92, "atoms_around_the_adatom_A": "Mo 0.00 0.00 0.00; Mo -0.46 1.05 -2.01; Mo 0.45 -1.69 -1.55; Mo -2.21 -1.41 -1.47; Mo 2.22 0.91 -1.92; Mo 3.15 -1.51 -1.50; Mo -3.18 1.02 -1.97; Mo 1.35 -0.67 -3.85; Mo -1.37 -0.71 -3.84"}, "site at the brink": {"energy_over_the_terrace_site_eV": 0.404, "nearest_neighbours_A": "1 Co at 2.25, 1 Mo at 2.43, 1 Mo at 2.56, 1 Mo at 2.61", "distance_beyond_the_edge's_row_A": -0.98, "height_over_the_edge's_row_A": 1.48, "most_displaced_atom_of_the_slab": "Co, by 0.30 Å", "adatom's_Bader_charge_e": -0.03, "adatom's_Hirshfeld_moment_muB_along_the_top_layer's": -0.01, "change_in_the_work_function_eV": -0.24, "atoms_around_the_adatom_A": "Mo 0.00 0.00 0.00; Co -0.95 -1.41 -1.48; Mo 1.17 1.33 -1.66; Mo -1.59 1.20 -1.60; Mo 1.96 -1.21 -1.22; Mo 0.15 -0.48 -3.46; Mo -3.46 -1.25 -1.26"}, "saddle of the descent by a hop": {"energy_over_the_terrace_site_eV": 1.15, "nearest_neighbours_A": "1 Mo at 2.20, 1 Co at 2.22, 1 Mo at 2.49", "distance_beyond_the_edge's_row_A": -0.1, "height_over_the_edge's_row_A": 0.57, "most_displaced_atom_of_the_slab": "Mo, by 0.98 Å, with its neighbours 1 Mo at 2.20, 1 Co at 2.27 Å", "adatom's_Bader_charge_e": 0.0, "adatom's_Hirshfeld_moment_muB_along_the_top_layer's": 0.0, "change_in_the_work_function_eV": -0.11, "adatom's_rough_share_of_the_motion_along_the_path": 0.32, "atoms_around_the_adatom_A": "Mo 0.00 0.00 0.00; Mo 2.13 -0.54 -0.15; Co -2.03 -0.33 -0.83; Mo 0.44 2.28 -0.91; Mo 0.32 -1.86 -2.09; Mo -0.55 0.57 -2.75; Mo -2.29 2.22 -0.93; Mo 2.19 0.55 -2.67; Mo -2.42 -2.08 -2.29; Mo 3.08 2.27 -0.92"}, "saddle of the descent by exchange": {"energy_over_the_terrace_site_eV": 0.73, "nearest_neighbours_A": "1 Co at 2.24, 1 Mo at 2.39, 1 Mo at 2.48, 1 Mo at 2.82", "distance_beyond_the_edge's_row_A": -0.91, "height_over_the_edge's_row_A": 1.31, "most_displaced_atom_of_the_slab": "Co, by 0.80 Å", "adatom's_Bader_charge_e": 0.0, "adatom's_Hirshfeld_moment_muB_along_the_top_layer's": -0.01, "change_in_the_work_function_eV": -0.17, "adatom's_rough_share_of_the_motion_along_the_path": 0.19, "atoms_around_the_adatom_A": "Mo 0.00 0.00 0.00; Co -0.17 -1.84 -1.27; Mo -1.33 1.35 -1.46; Mo 1.46 1.37 -1.47; Mo 2.38 -1.08 -1.07; Mo -2.87 -1.09 -1.14; Mo 0.47 -0.40 -3.24; Mo -2.22 -0.39 -3.34"}, "site at the step's foot": {"energy_over_the_terrace_site_eV": -0.578, "nearest_neighbours_A": "1 Mo at 2.37, 1 Mo at 2.48, 1 Mo at 2.60", "distance_beyond_the_edge's_row_A": 2.46, "height_over_the_edge's_row_A": -0.09, "most_displaced_atom_of_the_slab": "Mo, by 0.17 Å", "adatom's_Bader_charge_e": -0.08, "adatom's_Hirshfeld_moment_muB_along_the_top_layer's": -0.02, "change_in_the_work_function_eV": -0.11, "atoms_around_the_adatom_A": "Mo 0.00 0.00 0.00; Mo 0.83 0.66 -2.12; Mo -0.93 2.27 -0.31; Mo -0.99 -1.78 -1.61; Mo -1.98 0.68 -2.02; Mo 1.73 -1.85 -1.63; Co 1.67 2.50 -0.55; Mo -0.11 3.16 -2.57; Mo 3.52 0.69 -2.05; Mo -0.13 -1.00 -4.01"}, "saddle along the step's foot": {"energy_over_the_terrace_site_eV": 0.099, "nearest_neighbours_A": "1 Mo at 2.35, 1 Mo at 2.47, 1 Mo at 2.55", "distance_beyond_the_edge's_row_A": 2.43, "height_over_the_edge's_row_A": -0.1, "most_displaced_atom_of_the_slab": "Mo, by 0.20 Å", "adatom's_Bader_charge_e": -0.04, "adatom's_Hirshfeld_moment_muB_along_the_top_layer's": -0.01, "change_in_the_work_function_eV": -0.06, "adatom's_rough_share_of_the_motion_along_the_path": 0.92, "atoms_around_the_adatom_A": "Mo 0.00 0.00 0.00; Mo -0.38 0.69 -2.22; Mo 0.71 2.35 -0.28; Mo 0.60 -1.89 -1.61; Mo 2.38 0.59 -1.95; Co -2.01 2.35 -0.59; Mo -2.09 -1.85 -1.62; Mo -3.05 0.60 -1.99; Mo 3.31 -1.87 -1.64; Co 3.29 2.49 -0.57"}}, "clean_surface": {"work_function_eV": {"PBEsol": 4.47, "r²SCAN+rVV10": 4.48, "RPBE": 4.2}, "largest_Hirshfeld_moment_of_an_atom_muB": {"PBEsol": 0.77, "r²SCAN+rVV10": 1.85, "RPBE": 1.33}}, "free_atom": {"moment_muB": {"PBEsol": 6.0, "r²SCAN+rVV10": 6.0, "RPBE": 6.0}}, "run_times": ["r²SCAN+rVV10 relaxation of a bulk metal in the DFT code (1 atoms): 9 s on 8 vCPUs (AMD EPYC).", "r²SCAN+rVV10 relaxation of a clean slab (80 atoms): 2,514 s on 16 vCPUs (AMD EPYC).", "PBEsol relaxation of a bulk metal in the DFT code (1 atoms): 7 s on 8 vCPUs (AMD EPYC).", "PBEsol relaxation of a clean slab, 2 runs (80 atoms): 250 to 1,067 s each on 16 vCPUs (AMD EPYC).", "search for sites and paths on the learned potential PET-OMat-S v1.0.0 (81 atoms): 333 s on 8 vCPUs (Intel Xeon).", "PBEsol single points that steer the search in the DFT code, 15 runs (81 atoms): 391 to 917 s each on 16 vCPUs (AMD EPYC).", "search for sites and paths on the learned potential PET-OMAD-S v1.0.0, corrected to the DFT points so far, 3 runs (81 atoms): 400 to 804 s each on 8 vCPUs (AMD EPYC).", "PBEsol points that settle a minimum, and its search for lower states, in the DFT code, 4 runs (81 atoms): 917 to 1,266 s each on 16 vCPUs (AMD EPYC).", "PBEsol points that settle a saddle, and its search for lower states, in the DFT code, 7 runs (81 atoms): 1,138 to 1,946 s each on 16 vCPUs (AMD EPYC).", "search for sites and paths on the learned potential PET-OMAD-S v1.0.0, corrected to the DFT points so far, 7 runs (81 atoms): 203 to 412 s each on 16 vCPUs (AMD EPYC, Intel Xeon).", "PBEsol single point of a clean slab, with the search for lower states, in the DFT code (80 atoms): 872 s on 16 vCPUs (AMD EPYC).", "PBEsol states of a free atom in the DFT code (1 atoms): 10 s on 8 vCPUs (AMD EPYC).", "PBEsol single points for the adatom's vibrations in the DFT code, 4 runs (81 atoms): 584 to 985 s each on 16 vCPUs (AMD EPYC).", "r²SCAN+rVV10 single point of a clean slab, with the search for lower states, in the DFT code (80 atoms): 3,400 s on 16 vCPUs (AMD EPYC).", "r²SCAN+rVV10 states of a free atom in the DFT code (1 atoms): 32 s on 8 vCPUs (AMD EPYC).", "r²SCAN+rVV10 points that settle a minimum, and its search for lower states, in the DFT code, 2 runs (81 atoms): 3,571 to 4,019 s each on 16 vCPUs (AMD EPYC).", "r²SCAN+rVV10 points that settle a saddle, and its search for lower states, in the DFT code, 4 runs (81 atoms): 4,124 to 4,885 s each on 16 vCPUs (AMD EPYC).", "r²SCAN+rVV10 points that settle a minimum, and its search for lower states, in the DFT code (81 atoms): 186 s on one H100.", "RPBE relaxation of a bulk metal in the DFT code (1 atoms): 7 s on 8 vCPUs (AMD EPYC).", "RPBE relaxation of a clean slab, 2 runs (80 atoms): 377 to 888 s each on 16 vCPUs (AMD EPYC).", "RPBE single point of a clean slab, with the search for lower states, in the DFT code (80 atoms): 1,027 s on 16 vCPUs (AMD EPYC).", "RPBE states of a free atom in the DFT code (1 atoms): 9 s on 8 vCPUs (AMD EPYC).", "RPBE points that settle a minimum, and its search for lower states, in the DFT code, 3 runs (81 atoms): 905 to 1,364 s each on 16 vCPUs (AMD EPYC).", "RPBE points that settle a saddle, and its search for lower states, in the DFT code, 4 runs (81 atoms): 1,139 to 1,630 s each on 16 vCPUs (AMD EPYC).", "PBEsol points that settle a saddle, and its search for lower states, in the DFT code, 2 runs (81 atoms): 62 to 69 s each on one H100.", "PBEsol single points that steer the search in the DFT code (81 atoms): 19 s on one H100.", "r²SCAN+rVV10 points that settle a saddle, and its search for lower states, in the DFT code, 3 runs (81 atoms): 125 to 239 s each on one H100.", "RPBE points that settle a saddle, and its search for lower states, in the DFT code, 3 runs (81 atoms): 67 to 73 s each on one H100."]}